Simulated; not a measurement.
{"formula": "BaO3", "space_group": "Aea2", "property": "surface energy and band edges", "of": {"face": "(0 1 1)", "terminations": ["half a plane of O, with 2 O at 1.04 Å beneath it as cut", "half a plane of O, with Ba at 1.19 Å beneath it as cut"]}, "method": {"name": "r²SCAN on a slab, with HSE06 for the band edges that are marked so", "program": "dft", "known_error": "In our tests on ten faces, ionisation energies were on average 0.4 eV off in HSE06 and 0.8 in r²SCAN, and up to 1.1 and 1.7 too low (MgO), and seven faces' affinities 0.3 and 0.4 eV off on average, and up to 0.9 and 1.2; the surface energy is untested."}, "notes": ["The band edges given are the crystal's own.", "Broken O–O bonds may be left dangling, and a face that rebonds can have a far lower energy and other band edges.", "The surface stress is rough: in our test on one face of a metal, it went from 0.8 to 1.9 N/m with the mesh and the thickness.", "The cut leaves half of one plane on each side, and a face that ends in a whole plane can have very different values.", "The cut breaks 16.0 Ba–O (2.69 to 2.99 Å) and 1.8 O–O (1.45 Å) bonds per nm², for the two new faces together.", "The slab's two sides differ, so its energy and stress are their means, and any pair of numbers is in the order of the terminations.", "The slab is bare and stoichiometric. A learned potential (PET-OMat) chose its cut and starting positions, from which r²SCAN relaxed it, with its middle held. A reconstruction may have been missed.", "The remaining notes are on the crystal's structure and ground state.", "The gap in r²SCAN is typically 20 to 30% too narrow, by our tests."], "caution": "Some of these results are doubtful; see the notes after them.", "values": {"mean_surface_energy_J_per_m2": 0.66, "ionisation_energy_eV": [4.21, 3.92], "electron_affinity_eV": [1.22, 0.92], "ionisation_energy_hse06_eV": [4.85, 4.57], "electron_affinity_hse06_eV": [0.36, 0.08], "work_function_eV": [4.09, 3.8], "mean_tensile_surface_stress_averaged_over_directions_N_per_m": 0.1, "outer_atoms_move_out_from_slab_middle_A": [{"O": -1.21}, {"O": -0.26}]}, "structure": {"cell": {"a": 5.863, "b": 7.225, "c": 6.33}, "sites": [["Ba", "4a", 0, 0, 0], ["O", "4a", 0, 0, 0.4721], ["O", "8b", 0.093, 0.1436, 0.6061]], "relaxed_in": "r²SCAN", "starting_structure": "a calculated one from the Open Quantum Materials Database", "slab": {"atoms": 80, "thickness_A": 23.8, "surface_cell": {"a": 7.58, "b": 7.58, "gamma": 78.6}}}, "ground_state": {"method": "r²SCAN", "program": "dft", "energy_above_hull_meV_per_atom": 103, "magnetic_order": "none"}, "notes_on_the_results": {"notes": ["Relaxing moves O atoms by up to 1.4 Å, so the values are of a face that has rearranged, and may no longer end as it was cut.", "The slab has no gap, because its faces have states of their own or charge passes between them. Moments or a larger reconstruction could open a gap and lower the energy.", "HSE06 was run on a mesh that is coarse for a slab with no gap, so its band edges are less sure.", "Another cut of this face gives 0.71 J/m², as the mean of its two sides."]}, "run_times": {"this_property": ["The learned potential PET-OMat, first guess at the structure, which DFT may not use (8 atoms): 9 s on 4 vCPUs (Intel Xeon).", "The learned potential PET-OMat, screening and relaxations of candidate slabs, 3 runs (at most 128 atoms): from 47 s (1 face) to 5.3 min (12 faces) on 16 vCPUs (AMD EPYC), summing to 7.8 min.", "r²SCAN relaxation in a fixed cell, 2 runs (cell with vacuum): 61 s (32 atoms, 9 k-points, 6 steps) and 3.7 min (24 atoms, 16 k-points, 7 steps) on 4 vCPUs.", "r²SCAN single point, 4 runs: from 5 s (8 atoms, 5×5×5 k-mesh) to 55 s (32 atoms, 16 k-points, cell with vacuum) on 4 vCPUs, summing to 2.0 min.", "r²SCAN relaxation in a fixed cell, 8 runs (cell with vacuum): from 27 s (48 atoms, 9 k-points, 3 steps) to 4.8 min (80 atoms, 25 k-points, 8 steps) on 16 vCPUs, summing to 15 min.", "r²SCAN single point, 12 runs: from 21 s (16 atoms, 896 k-points) to 10 min (80 atoms, 64 k-points, cell with vacuum) on 16 vCPUs, summing to 39 min.", "r²SCAN single point, 4 runs: from 13 s (24 atoms, 9 k-points, cell with vacuum) to 78 s (48 atoms, 16 k-points, cell with vacuum) on 4 vCPUs (Intel Xeon), summing to 2.0 min.", "r²SCAN single point with band energies, 3 runs (cell with vacuum): from 40 s (32 atoms, 25 k-points, bands at 38 k-points) to 6.7 min (80 atoms, 64 k-points, bands at 20 k-points) on 16 vCPUs (Intel Xeon), summing to 8.7 min.", "r²SCAN single point with band energies (8 atoms, 64 k-points, bands at 1 k-point): 9 s on 4 vCPUs (Intel Xeon 6975P-C).", "HSE06 single point (8 atoms, 64 k-points): 27 s on 16 vCPUs (Intel Xeon).", "HSE06 single point, 4 runs (cell with vacuum): from 17 s (32 atoms, 6 k-points) to 3.9 min (48 atoms, 9 k-points) on 16 vCPUs, summing to 8.2 min.", "Together these used 22 vCPU-hours.", "These runs were for 4 cuts of its faces together."]}}